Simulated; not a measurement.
{"formula": "Ca2ScSe3", "space_group": "Fddd", "property": "plasma frequency and Fermi velocity", "method": {"name": "r²SCAN", "program": "The DFT code and BoltzTraP2 26.3.1", "known_error": "In our tests on 28 metals, its plasma frequencies missed the measured ones by 13% in the median and were mostly too high, most of all in the magnets Fe and FeSn, at 1.7 and 2.6 times the measured."}, "notes": ["BoltzTraP2 interpolated the bands from 3449 irreducible k-points. The sums over the Fermi surface are at 300 K, without spin–orbit coupling. The plasma frequency is Drude's, unscreened. All electrons are taken to have one mean free path λ, which isn't calculated. Correlations that make electrons heavier are left out."], "values": {"plasma_frequency_eV": 2.9, "rms_fermi_velocity_1e5_m_per_s": 4.24, "resistivity_times_mean_free_path_1e-16_ohm_m2": 25.7, "lowest_plasma_frequency_eV": 2.8, "highest_plasma_frequency_eV": 3.0, "resistivity_times_mean_free_path_along_best_axis_1e-16_ohm_m2": 23.9, "resistivity_times_mean_free_path_along_worst_axis_1e-16_ohm_m2": 28.7}, "structure": {"origin_choice": 2, "cell": {"a": 8.15, "b": 11.516, "c": 24.318}, "sites": [["Ca", "16g", 0.125, 0.125, 0.0429], ["Ca", "16g", 0.125, 0.125, 0.3734], ["Sc", "16g", 0.125, 0.125, 0.5414], ["Se", "16e", 0.3899, 0.125, 0.125], ["Se", "32h", 0.1176, 0.3684, 0.711]], "relaxed_in": "r²SCAN", "starting_structure": "a calculated one from the Alexandria database"}, "ground_state": {"method": "r²SCAN", "program": "dft", "energy_above_hull_meV_per_atom": 55, "magnetic_order": "none"}, "notes_on_the_results": {"notes": ["The plasma frequency is 3.00 eV along a, 2.90 along b and 2.80 along c, with a root mean square of 2.90. On their own k-mesh, these sums have 0.43 states per eV and atom at the Fermi level.", "The resistivity times λ is 23.9 × 10⁻¹⁶ Ω m² along a, 25.0 along b and 28.7 along c, with a harmonic mean of 25.7."]}, "run_times": {"this_property": ["r²SCAN single point with band energies, 13 runs (24 atoms, 96 k-points): from 30 s (bands at 30 k-points) to 5.0 min (bands at 1,150 k-points) on 16 vCPUs (Intel Xeon), summing to 38 min.", "BoltzTraP2, band interpolation and Boltzmann transport, 5 runs (24 atoms): from 2 s (7 bands, 30 irreducible k-points) to 8 s (8 bands, 1,263 irreducible k-points) on 4 vCPUs, summing to 17 s.", "BoltzTraP2, band interpolation and Boltzmann transport (24 atoms, 8 bands, 3,449 irreducible k-points): 38 s on 32 vCPUs (AMD EPYC).", "Together these used 10 vCPU-hours."]}}